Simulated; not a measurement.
{"subject": "In₂O₃ with Br on 1.04% of the O sites (4.8×10²⁰ cm⁻³)", "series": ["Dopants on 1.04% of the O sites of In₂O₃ (4.8×10²⁰ cm⁻³)", "Br on O in In₂O₃"], "host": {"name": "In₂O₃", "space_group": "Ia-3", "conventional_vectors_ang": {"a": [0.0, 0.0, -10.157], "b": [0.0, 10.157, 0.0], "c": [10.157, 0.0, 0.0]}, "about": "Its lattice was relaxed beforehand in our DFT code, with r²SCAN.", "conduction_edge_at": "Γ", "valence_edge_at": "0.19 of the way from Γ to H"}, "cell": {"about": "One neutral dopant in a periodic cell with the undoped lattice, so the dopants form an ordered array, all of them substitutional, with no pairs, clusters or compensating defects. It doesn't show whether so much can be dissolved, or how much of it would be active in a real sample. In particular, one neutral dopant can't form a negative DX centre by taking another's electron.", "formula": "In64O95Br", "nearest_dopants_apart_ang": 14.4, "vectors_ang": [[0.0, 10.157, 10.157], [10.157, 0.0, 10.157], [10.157, 10.157, 0.0]]}, "structure": {"method": "r²SCAN in VASP 6.6.1 (our patched build), on a k-mesh of 3×3×3, through Γ, with our own optimiser. PBEsol first relaxed 6 starts with no symmetry in a cell of 80 atoms: the dopant on its site, with its neighbours moved out or in, with a bond broken in either of two ways, and shaken. r²SCAN then relaxed the lowest few there, each with the symmetry that it nearly had, and the best once more with no symmetry and a bond stretched. The lowest, and up to three others that might be lower at this concentration, were then relaxed in this cell. A form with less symmetry is taken only if it's lower by about 0.03 eV. In r²SCAN, a dopant whose valence differs from the replaced atom's began with a moment, and unless one is given lost it, or was lower without it. A hybrid's own relaxation, which wasn't run, might trap a carrier that this leaves free.", "site": "O site, beside 4 In", "point_group": "1", "keeps_the_site's_symmetry": true, "dopant's_move_ang": 0.38, "bonds_ang": ["In 2.470", "In 2.571", "In 2.592", "In 2.709"], "the_replaced_atom's_bonds_ang": ["In 2.135", "In 2.183", "In 2.205", "In 2.228"], "atoms_near_the_dopant_ang": ["Br 0.000 0.000 0.000", "In -0.931 0.998 2.058", "In -0.771 -1.975 -1.454", "In 2.051 0.585 -1.473", "In 1.501 -1.782 1.382", "O -1.812 2.014 0.274", "O 0.634 -0.781 -2.679", "O 0.640 -0.367 2.909", "O 2.930 -0.747 0.160", "O 0.691 2.018 -2.222", "O 0.665 -3.038 -0.249", "O -2.179 -0.452 -2.210", "O -2.144 -0.730 2.506", "O -2.098 -2.693 0.169", "O 2.920 2.034 -0.245", "O 0.551 2.457 2.539", "In -0.763 0.789 -3.418", "In -0.772 3.342 -1.168", "In -3.286 1.135 -1.171", "O 0.214 -3.137 2.526", "O -2.087 2.342 -2.576", "In 2.105 3.360 1.348"]}, "lattice_strain": {"method": "r²SCAN in VASP 6.6.1 (our patched build): the doped cell's stress, less the undoped cell's and corrected for the plane waves' cutoff and the forces left on its atoms, over the host's stiffness. This is the strain that would free the cell, to first order, averaged over the dopant's orientations. It includes the free carriers' own effect. The bands below are at the undoped lattice, and the gap's further change is the undoped host's under this strain, in r²SCAN.", "known_error": "Against measured lattices, for 17 dopants in Si, Ge, diamond, GaAs, GaSb and two oxides, the median error in the strain over the dopants' density was 0.25 Å³, or 9%, with every sign right, which passed our check. In those oxides, Nb's in SrTiO₃ was 1% too large, and Sn's in In₂O₃ 37% too small. It has no layered host.", "mean_linear_strain_percent": 0.341, "linear_strain_over_the_dopants'_density_ang3": 7.14, "gap's_further_change_eV": -0.058}, "bands": {"method": "Each method is a self-consistent run in VASP 6.6.1 (our patched build) on the structure above, with a Gaussian smearing of 0.08 eV and no spin–orbit coupling. Our own script unfolds its orbitals by projecting them on the host's Bloch states. A doped cell's band edge is where most of the weight of the host's edge state has gone, so the dopant's own states may lie in the gap beyond it. Where the dopant splits degenerate states, an edge or valley is the mean of those that fold onto one k-point of the cell. Changes are from the same cell with no dopant, and an edge's own shift is against the mean potential at the cores of the host's atoms beyond the dopant's neighbours. A share on an atom is that of the weight within all the atoms' spheres. Carriers count as free where over half of their orbital (or 35%, if that gives a whole number of them) lies on the host's few states nearest the edge, or nearly all on its nearest dozen, and the edge itself holds some. Two filled orbitals that share one such state evenly count as one. The plane waves reach 430 eV, with the PAW files Br_GW, In_d_GW and O_GW. The undoped host's Fermi surface for that many carriers comes from fine k-meshes of its primitive cell, in the same method, at 0 K, and gives the rigid bands' values. The unfolded band's shift and slope at one pair of k-points then give the values with the dopant, and those with the same carriers in a uniform background in its place. Those points lie away from the array's Bragg planes, on HSE06's surface for the nearest of 0.5, 1, 2 or 3 carriers in the cell. An ordered array also slows an orbital just by mixing in the host's states that it folds nearby, as a random alloy wouldn't. So the slope is divided by that which the same mixture of up to 14 of the nearest would have in the rigid bands. The Fermi level and the edges keep the array's repulsion between those states, except among nearly level ones, whose mean is taken. The optical mass is ne²/ε₀ωp², with ωp unscreened, so a measured plasma edge lies lower by about √ε∞. It has no enhancement by phonons. None of these functionals has the carriers' dynamical screening, which narrows a real doped crystal's gap, and only the hybrid has part of their exchange. The absorption edge is the lowest vertical transition that the carriers don't block, whether or not it's allowed, with no excitons or band tails. The band that holds no carriers is taken to shift as its edge does. The array folds host states near the conduction edge onto each other, and the dopant's self-consistent potential mixes them. The scattering potential is the root-mean-square matrix element between those that first become nearly level, about 0.99 eV from the edge and 0.54 Å⁻¹ apart, times the cell's volume. Where a second band is nearly level at the same wavevector, the mean includes the element with it too, which may be zero by symmetry. In the Born approximation the rate of scattering between them goes as its square. It isn't a mobility, and says nothing of scattering between other states. It's left out where the dopant mixes them strongly with further levels. Levels are from the doped cell's valence edge, and their ranges are over the k-points that were run. The dopant's own are the states with over a quarter of their weight on it, within the energies that were looked at.", "known_error": "The masses missed our check against measured plasma energies: for 10 pairs of host and dopant, HSE06's median error was 32%, and the meta-GGAs' 19 to 34%. In HSE06, Mo in In₂O₃ got no mass, and counts as a miss. P in Ge was within 1%, Sn in In₂O₃ about 10% too light, C in GaAs 45% too heavy, and Nb in SrTiO₃ 65% too light. Two labs' masses for Al in ZnO themselves differ by a factor of 1.8. The rise of the absorption edge, or of the Fermi level over the valence edge, missed our check: for 10 donors in oxides and GaN, HSE06's was always above the measured one, by a median of 0.24 eV, or 82%, and the meta-GGAs' by 0.23 to 0.29 eV. It had the right order in 39 of the 41 pairs of one lab's samples that differ by over 0.05 eV. The gap's narrowing by carriers missed our check: for Si in β-Ga₂O₃ and Zn in GaAs, HSE06 gave only about 12% of that inferred from measurements, and the meta-GGAs about 5%. In our tests on F in ZnO and Al in Si, a cutoff of 620 eV with finer grids moved the meta-GGAs' change of gap, Fermi level and mass by at most 1%. For Al in 54 atoms of Si, a finer k-mesh moved HSE06's by 3%, 1% and under 1%. The array's shape matters. For 147 dopants in two shapes of cell, scaled to one concentration, r²SCAN's change of gap differed by a median of 0.012 eV (28% of it), and for one in ten by over 0.04 eV, or more than its own size. Between two shapes of cell, for 120 donors and acceptors in r²SCAN, the dopant's effect on the Fermi level differed by a median of 0.006 eV (2% of its depth), and for one in ten by over 0.04 eV (9%). Its effect on the mass differed by under 4% of the mass for nine in ten. ", "r²SCAN, a meta-GGA": {"k_mesh": "3×3×3, through Γ", "spin": "It was run without spin.", "outcome": "Each dopant gives 1 free electron to the host's conduction band, or 4.8×10²⁰ cm⁻³.", "undoped_gap_eV": 1.647, "gap_change_eV": 0.005, "conduction_edge": {"shift_eV": -0.009, "weight_kept_percent": 99, "on_the_dopant_percent": 0.4}, "valence_edge": {"shift_eV": -0.014, "weight_kept_percent": 97, "on_the_dopant_percent": 1.4, "split_between": [{"shift_eV": -0.026, "weight_percent": 82}, {"shift_eV": 0.04, "weight_percent": 15}]}, "free_electrons": {"with_the_dopant": {"fermi_level_above_the_conduction_edge_eV": 0.843, "fermi_level_above_the_valence_edge_eV": 2.495, "absorption_edge's_rise_eV": 0.852, "optical_mass_in_electron_masses": 0.329, "unscreened_plasma_energy_eV": 1.41}, "undoped_in_a_uniform_background": {"gap_change_eV": -0.009, "fermi_level_above_the_conduction_edge_eV": 0.846, "absorption_edge's_rise_eV": 0.842, "optical_mass_in_electron_masses": 0.328, "unscreened_plasma_energy_eV": 1.42}, "undoped_with_rigid_bands": {"fermi_level_above_the_conduction_edge_eV": 0.845, "absorption_edge's_rise_eV": 0.849, "optical_mass_in_electron_masses": 0.329, "unscreened_plasma_energy_eV": 1.42, "states_at_the_fermi_level_per_eV_cm3": 1.1e+21}, "rigid_bands'_change_with_spin_orbit_coupling": {"fermi_level's_depth_eV": -0.001, "optical_mass_percent": 0}}, "band_at_the_fermi_surface": {"slope_over_the_undoped_band's": 1.0, "with_only_the_seven_nearest_put_down_to_the_array": 1.0, "with_the_array's_own_slowing": 1.0, "weight_kept_percent": 99, "on_the_dopant_percent": 0.5, "mostly_in_its_shell": "s", "on_the_replaced_atom_when_undoped_percent": 0.4}, "scattering_potential_for_electrons_eV_ang3": 25.0, "impurity_bands_in_the_gap": [{"mean_eV": 0.05, "range_eV": [0.04, 0.06], "filled_percent": 100, "on_the_dopant_percent": 8, "on_its_neighbours_percent": 1, "can_hold_electrons": 2}], "energies_looked_at_eV": [-1.1, 5.2]}, "TASK, a meta-GGA made for band gaps": {"k_mesh": "3×3×3, through Γ", "spin": "It was run without spin.", "outcome": "Each dopant gives 1 free electron to the host's conduction band, or 4.8×10²⁰ cm⁻³.", "undoped_gap_eV": 2.666, "gap_change_eV": -0.02, "conduction_edge": {"shift_eV": -0.034, "weight_kept_percent": 99, "on_the_dopant_percent": 0.5}, "valence_edge": {"shift_eV": -0.014, "weight_kept_percent": 97, "on_the_dopant_percent": 1.2, "split_between": [{"shift_eV": -0.026, "weight_percent": 84}, {"shift_eV": 0.049, "weight_percent": 13}]}, "free_electrons": {"with_the_dopant": {"fermi_level_above_the_conduction_edge_eV": 0.759, "fermi_level_above_the_valence_edge_eV": 3.405, "absorption_edge's_rise_eV": 0.745, "optical_mass_in_electron_masses": 0.345, "unscreened_plasma_energy_eV": 1.38}, "undoped_in_a_uniform_background": {"gap_change_eV": -0.025, "fermi_level_above_the_conduction_edge_eV": 0.761, "absorption_edge's_rise_eV": 0.742, "optical_mass_in_electron_masses": 0.344, "unscreened_plasma_energy_eV": 1.38}, "undoped_with_rigid_bands": {"fermi_level_above_the_conduction_edge_eV": 0.758, "absorption_edge's_rise_eV": 0.764, "optical_mass_in_electron_masses": 0.345, "unscreened_plasma_energy_eV": 1.38, "states_at_the_fermi_level_per_eV_cm3": 1.1e+21}}, "band_at_the_fermi_surface": {"slope_over_the_undoped_band's": 1.0, "with_only_the_seven_nearest_put_down_to_the_array": 1.0, "with_the_array's_own_slowing": 1.0, "weight_kept_percent": 98, "on_the_dopant_percent": 0.5, "mostly_in_its_shell": "s", "on_the_replaced_atom_when_undoped_percent": 0.4}, "scattering_potential_for_electrons_eV_ang3": 40.0, "impurity_bands_in_the_gap": [{"mean_eV": 0.06, "range_eV": [0.05, 0.07], "filled_percent": 100, "on_the_dopant_percent": 7, "on_its_neighbours_percent": 1, "can_hold_electrons": 2}], "energies_looked_at_eV": [-1.1, 6.1]}, "LAK, a meta-GGA made for gaps and bonding": {"k_mesh": "3×3×3, through Γ", "spin": "It was run without spin.", "outcome": "Each dopant gives 1 free electron to the host's conduction band, or 4.8×10²⁰ cm⁻³.", "undoped_gap_eV": 1.917, "gap_change_eV": 0.014, "conduction_edge": {"shift_eV": 0.0, "weight_kept_percent": 99, "on_the_dopant_percent": 0.4}, "valence_edge": {"shift_eV": -0.014, "weight_kept_percent": 97, "on_the_dopant_percent": 1.3}, "free_electrons": {"with_the_dopant": {"fermi_level_above_the_conduction_edge_eV": 0.81, "fermi_level_above_the_valence_edge_eV": 2.741, "absorption_edge's_rise_eV": 0.828, "optical_mass_in_electron_masses": 0.335, "unscreened_plasma_energy_eV": 1.4}, "undoped_in_a_uniform_background": {"gap_change_eV": -0.002, "fermi_level_above_the_conduction_edge_eV": 0.814, "absorption_edge's_rise_eV": 0.815, "optical_mass_in_electron_masses": 0.334, "unscreened_plasma_energy_eV": 1.4}, "undoped_with_rigid_bands": {"fermi_level_above_the_conduction_edge_eV": 0.813, "absorption_edge's_rise_eV": 0.817, "optical_mass_in_electron_masses": 0.334, "unscreened_plasma_energy_eV": 1.4, "states_at_the_fermi_level_per_eV_cm3": 1.1e+21}}, "band_at_the_fermi_surface": {"slope_over_the_undoped_band's": 1.0, "with_only_the_seven_nearest_put_down_to_the_array": 1.0, "with_the_array's_own_slowing": 1.0, "weight_kept_percent": 99, "on_the_dopant_percent": 0.5, "on_the_replaced_atom_when_undoped_percent": 0.4}, "scattering_potential_for_electrons_eV_ang3": 22.0}, "no_result": {"HSE06": "It wasn't run in this cell."}, "agreement": "The methods agree on the number of free carriers. At the undoped lattice the gap changes by no more than 0.01 eV in r²SCAN, and narrows in TASK, and widens in LAK. Against the rigid bands', the optical mass changes by no more than 8% in r²SCAN, TASK and LAK."}, "run_times": ["PBEsol relaxation of a doped cell in VASP, 6 runs (80 atoms): 413 to 583 s each on 8 vCPUs (AMD EPYC).", "r²SCAN relaxation of a doped cell in VASP, 4 runs (80 to 160 atoms): 5,159 to 25,768 s each on 32 vCPUs (AMD EPYC).", "r²SCAN bands of the doped cell in VASP (160 atoms): 14,900 s on 32 vCPUs (AMD EPYC).", "r²SCAN bands of the undoped cell in VASP (160 atoms): 5,321 s on 32 vCPUs (Intel Xeon).", "r²SCAN bands of the undoped cell with carriers in a uniform background in VASP (160 atoms): 2,669 s on 32 vCPUs (Intel Xeon).", "TASK bands of the doped cell in VASP (160 atoms): 14,210 s on 32 vCPUs (Intel Xeon).", "TASK bands of the undoped cell in VASP (160 atoms): 5,901 s on 32 vCPUs (AMD EPYC).", "TASK bands of the undoped cell with carriers in a uniform background in VASP (160 atoms): 4,263 s on 32 vCPUs (Intel Xeon).", "LAK bands of the doped cell in VASP (160 atoms): 12,577 s on 32 vCPUs (AMD EPYC).", "LAK bands of the undoped cell in VASP (160 atoms): 6,269 s on 32 vCPUs (AMD EPYC).", "LAK bands of the undoped cell with carriers in a uniform background in VASP (160 atoms): 4,341 s on 32 vCPUs (AMD EPYC).", "r²SCAN stress of the doped cell in VASP (160 atoms): 28,619 s on 32 vCPUs (AMD EPYC).", "r²SCAN stress of the undoped cell in VASP (160 atoms): 5,708 s on 32 vCPUs (Intel Xeon)."]}